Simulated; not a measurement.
{"formula": "Sc4NiAl3", "space_group": "P4/mmm", "property": "electric field gradients and quadrupole couplings", "method": {"name": "r²SCAN", "program": "our DFT code", "known_error": "In our tests on 74 crystals, 83 quadrupole couplings of various elements lay typically 10% from the measured ones, and within 25% four times in five, though small ones can be far off."}, "notes": ["The gradients are for atoms at rest. Vzz is the tensor's principal value of largest size. A coupling is the size of eQVzz/h, for the isotope's tabulated quadrupole moment Q (Stone, IAEA, INDC(NDS)-0833, 2021). A site's number counts its element's sites in the structure's order.", "The gradient at Ni is less sure than the known error says. In our repeats of gradients over 0.3 × 10²¹ V/m² that passed our other checks, our DFT code's and VASP's sizes differed by over a quarter at 17 of 48 sites of Ni and 12 of 44 of Ir, against 4% of all others."], "caution": "Some of these results are doubtful; see the notes after them.", "values": {"sites": {"Sc1": {"Vzz_1e21_V_per_m2": 1.21, "asymmetry": 0.0, "isotope": "45Sc", "quadrupole_coupling_size_MHz": 6.46, "highest_NQR_line_MHz": 1.38}, "Sc2": {"Vzz_1e21_V_per_m2": 0.37, "asymmetry": 0.0, "isotope": "45Sc", "quadrupole_coupling_size_MHz": 1.95, "highest_NQR_line_MHz": 0.418}, "Ni": {"Vzz_1e21_V_per_m2": -0.55, "asymmetry": 0.0, "isotope": "61Ni", "quadrupole_coupling_size_MHz": 2.15, "highest_NQR_line_MHz": 1.07}, "Al1": {"Vzz_1e21_V_per_m2": -0.27, "asymmetry": 0.0, "Vzz_axis": "along c", "isotope": "27Al", "quadrupole_coupling_size_MHz": 0.945, "highest_NQR_line_MHz": 0.283}, "Al2": {"Vzz_1e21_V_per_m2": -0.25, "asymmetry": 0.0, "Vzz_axis": "along c (towards a neighbouring Ni)", "isotope": "27Al", "quadrupole_coupling_size_MHz": 0.892, "highest_NQR_line_MHz": 0.268}}}, "structure": {"cell": {"a": 3.288, "c": 13.534}, "sites": [["Sc", "2g", 0, 0, 0.1094], ["Sc", "2g", 0, 0, 0.3695], ["Ni", "1c", 0.5, 0.5, 0], ["Al", "1d", 0.5, 0.5, 0.5], ["Al", "2h", 0.5, 0.5, 0.2399]], "relaxed_in": "r²SCAN", "starting_structure": "a calculated one from the Alexandria database"}, "ground_state": {"method": "r²SCAN", "program": "our DFT code", "energy_above_hull_meV_per_atom": 54, "magnetic_order": "none"}, "notes_on_the_results": {"notes": ["By Löwdin's projections, Al1's p orbital along the axis of Vzz holds 0.86 electrons, and the two across it 0.83 each on average; Al2's p orbital along the axis of Vzz holds 0.91 electrons, and the two across it 0.84 each on average. These counts move charge from anions to cations, so they compare only between sites with like neighbours, and to about 0.03 electron. In our tests an imbalance of under 0.2 electron followed the gradient poorly.", "At Sc1, Sc2 and Ni, a coarser mesh of k-points may change the gradient by up to a quarter, or by 0.04 × 10²¹ V/m² where it is small."]}, "run_times": {"this_property": ["Our DFT code, r²SCAN single point with electric field gradients (8 atoms, 2,592 k-points): 9 s on 16 vCPUs (AMD EPYC).", "Our DFT code, r²SCAN single point with electric field gradients (8 atoms, 1,350 k-points): 22 s on 4 vCPUs (Intel Xeon).", "Our DFT code, r²SCAN single point (8 atoms, 676 k-points): 15 s on 4 vCPUs (AMD EPYC).", "Together these used 4.9 vCPU-minutes."]}}